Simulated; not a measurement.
{"formula": "CaRu2Si2", "space_group": "Fddd", "property": "Bader charges", "method": {"name": "r²SCAN, with Bader's analysis of the density", "program": "our DFT code", "known_error": "In our tests on over 100 crystals, our DFT code's and VASP's mean charges of an element differed by 0.01 e in the median, and by about 0.3 e at most, in perchlorates, where our DFT code's match a calculation with all the electrons."}, "notes": ["A Bader charge is not an oxidation state: in a salt it's usually smaller, and in an alloy it also counts how the atoms share the space.", "Our own script averages the atoms' charges, and gives any maximum of the density on a bond between two like atoms of a non-metal or metalloid to those atoms.", "Electrons between the atoms, as in an electride, count as an atom's unless the density has a maximum there."], "caution": "The crystal's structure or ground state is in some doubt; see the notes after the results.", "structure": {"origin_choice": 2, "cell": {"a": 5.813, "b": 10.088, "c": 12.498}, "sites": [["Ca", "8a", 0.125, 0.125, 0.125], ["Ru", "16g", 0.125, 0.125, 0.5056], ["Si", "16f", 0.125, 0.4439, 0.125]], "relaxed_in": "r²SCAN", "starting_structure": "a calculated one from the Alexandria database"}, "values": {"mean_charges_e": {"Ca": 1.48, "Ru": -1.39, "Si": 0.65}, "mean_basin_volumes_Å3": {"Ca": 14.1, "Ru": 23.6, "Si": 15.2}}, "ground_state": {"method": "r²SCAN", "program": "our DFT code", "energy_above_hull_meV_per_atom": 35, "magnetic_order": "none"}, "notes_on_the_results": {"notes": ["The remaining notes are on the crystal's structure and ground state.", "The crystal lies 35 meV per atom above another structure of this formula, one built by analogy with a form of CaRu₂Ge₂, in space group I4/mmm.", "The ground state's bands, in r²SCAN, touch or overlap only slightly, and that functional can close a real gap."]}, "run_times": {"this_property": ["Our DFT code, r²SCAN single point with Bader charges (10 atoms, 500 k-points): 58 s on 4 vCPUs (AMD EPYC)."]}}